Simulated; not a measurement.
{"formula": "Sr3CaIr8", "space_group": "R3m", "property": "band gap", "method": {"name": "HSE06, without phonons or spin–orbit coupling", "program": "dft", "known_error": "In our tests HSE06 closed several narrow gaps, of up to 0.3 eV, and an optical one of 0.75 eV. A zero can also be false where the real crystal has a lower symmetry."}, "caution": "The crystal's structure or ground state is in some doubt; see the notes after the results.", "structure": {"cell": {"a": 5.417, "c": 26.524}, "sites": [["Sr", "3a", 0, 0, 0], ["Sr", "3a", 0, 0, 0.1253], ["Sr", "3a", 0, 0, 0.5001], ["Ca", "3a", 0, 0, 0.6247], ["Ir", "3a", 0, 0, 0.3123], ["Ir", "3a", 0, 0, 0.8125], ["Ir", "9b", 0.1655, 0.8345, 0.8972], ["Ir", "9b", 0.1681, 0.8319, 0.3945]], "relaxed_in": "r²SCAN", "starting_structure": "a calculated one from the Alexandria database"}, "values": {"band_gap_eV": 0.0}, "ground_state": {"method": "r²SCAN", "program": "dft", "energy_above_hull_meV_per_atom": 50, "band_gap_eV": 0.0, "band_gap_with_spin_orbit_eV": 0.0, "magnetic_order": "ferromagnetic", "kind_of_order_is_decided_in_this_method": false}, "notes_on_the_results": {"notes": ["Neither spin has a gap at the Fermi level in HSE06.", "The remaining notes are on the crystal's structure and ground state.", "The crystal's relaxation began in space group Cm with 12 atoms in the primitive cell, and ended within 0.03 Å of the higher symmetry of space group R3m.", "The magnetic order is undecided, since the lowest states are too close to rank with confidence. DFT often gives a metal weak moments that the real one lacks, so this one's may not be real.", "Spin–orbit coupling takes the ground state's density of states at the Fermi level from 0.64 to 0.95 per eV per atom. So large a change may come from a sharp peak, and is then unreliable.", "Spin–orbit coupling takes the ground state's largest spin moment from 0.25 to 0.08 μB."]}, "run_times": {"this_property": ["HSE06 single point with band energies (12 atoms, 64 k-points, bands at 8 k-points, spin-polarised): 2.6 min on 16 vCPUs (AMD EPYC)."]}}